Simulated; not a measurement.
{"formula": "Ca2AgTeO6", "space_group": "P1", "property": "effective masses", "method": {"name": "r²SCAN without spin–orbit coupling or phonons, as the bare bands' conductivity masses, averaged over each edge's carriers at 300 K", "program": "The DFT code and BoltzTraP2 26.3.1"}, "notes": ["A carrier's mass is the harmonic mean over directions.", "The distance to the next band is the least at one k-point, among the states within 0.1 eV of the edge.", "The moments are held in their order, which a real crystal may have lost at 300 K. Another order, even of nearly the same energy, can halve or double a heavy mass.", "Values are capped at 50 mₑ. A heavier mass is only rough, and the interpolation's noise can make it far too light.", "The remaining notes are on the crystal's structure and ground state.", "r²SCAN can choose the wrong magnetic order, or give one to a crystal that really has none."], "caution": "Some of these results are doubtful; see the notes after them.", "structure": {"cell": {"a": 5.469, "b": 5.573, "c": 5.79, "alpha": 117.88, "beta": 117.79, "gamma": 89.97}, "sites": [["Ag", "1a", 0, 0, 0], ["Ca", "1a", 0.2735, 0.8126, 0.5301], ["Ca", "1a", 0.7654, 0.3271, 0.5347], ["Te", "1a", 0.4916, 0.476, 0.9763], ["O", "1a", 0.1783, 0.2457, 0.5563], ["O", "1a", 0.241, 0.6949, 0.0698], ["O", "1a", 0.3713, 0.2124, 0.0624], ["O", "1a", 0.6222, 0.6932, 0.8528], ["O", "1a", 0.696, 0.2072, 0.8323], ["O", "1a", 0.8042, 0.6727, 0.39]], "relaxed_in": "r²SCAN", "starting_structure": "a calculated one from the Alexandria database"}, "values": {"electron_mass_mₑ": 10, "electron_masses_by_direction_mₑ": {"at 2° from a": 4.7, "at 13° from b": 15, "at 13° from the normal to the ab plane": "over 50"}, "electron_density_of_states_mass_mₑ": 12, "effective_density_of_conduction_states_at_300_K_per_cm3": 1.1e+21, "distance_to_the_next_conduction_band_of_its_spin_eV": 2.25, "hole_mass_mₑ": 13, "hole_masses_by_direction_mₑ": {"at 12° from [1−10]": 8.4, "at 17° from [110]": 11, "at 11° from the normal to the ab plane": "over 50"}, "hole_density_of_states_mass_mₑ": 14, "effective_density_of_valence_states_at_300_K_per_cm3": 1.4e+21, "distance_to_the_next_valence_band_of_its_spin_eV": 0.25}, "ground_state": {"method": "r²SCAN", "program": "dft", "energy_above_hull_meV_per_atom": 69, "magnetic_order": "antiferromagnetic"}, "notes_on_the_results": {"notes": ["Electrons: 4.69 mₑ at 2° from a, 14.8 at 13° from b and 63 at 13° from the normal to the ab plane, with a harmonic mean of 10.1. Their density-of-states mass, with all bands and valleys, is 12.4 mₑ. At the edge's own wavevector, the next band of its spin lies 3.43 eV higher. Among the states within 0.1 eV of the edge, that vertical distance falls to about 2.25 eV.", "Holes: 8.45 mₑ at 12° from [1−10], 11.3 at 17° from [110] and 50 at 11° from the normal to the ab plane, with a harmonic mean of 13.2. Their density-of-states mass, with all bands and valleys, is 14.5 mₑ. At the edge's own wavevector, the next band of its spin lies 0.43 eV lower. Among the states within 0.1 eV of the edge, that vertical distance falls to about 0.25 eV.", "The gap of these bands, 0.75 eV, is well under HSE06's, 1.95, so their edges may be other states than the real ones, or have other shapes.", "The magnetic cell is twice as large as the crystal's primitive cell. That folds the bands, so the next band can be the same one, brought from another wavevector.", "The remaining notes are on the crystal's structure and ground state.", "Without a U, the gap in r²SCAN of a compound with moments on an open d shell can be several times too narrow."], "on_the_method": {"known_error": "We have no test on magnets or on bands as narrow as its electrons' and holes', whose masses depend strongly on the functional, and whose real carriers often hop as small polarons."}}, "run_times": {"this_property": ["r²SCAN single point with band energies, 5 runs (20 atoms, 168 k-points, spin-polarised): from 32 s (bands at 2 k-points) to 2.3 min (bands at 311 k-points) on 16 vCPUs (AMD EPYC), summing to 8.1 min.", "BoltzTraP2, band interpolation and Boltzmann transport (20 atoms, 8 bands, 385 irreducible k-points): 6 s on 4 vCPUs (AMD EPYC).", "Together these used 2.2 vCPU-hours."]}}